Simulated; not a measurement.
{"formula": "Y6TaO12", "space_group": "R-3", "property": "orbital make-up of the electronic states", "method": {"name": "r²SCAN, with Löwdin's projections of the states", "program": "our DFT code", "known_error": "In our tests on 61 crystals, our DFT code and VASP agreed within 0.05 eV on a centre and 1 point on a share nine times in ten, but another choice of orbitals often changes a share by 10 to 60% of itself, and typically moves a centre by 0.1 eV, or by 0.3 for an early metal's d and 0.7 for a metal's p."}, "notes": ["Our DFT code projects the states on free atoms' orbitals, made orthogonal by Löwdin's method, and our own script averages over energy, so counts and shares are approximate.", "A shell's centre is the mean energy of the middle 80% of its filled states, over all its element's atoms, and its marks are the means around their 10% and 90% points. Its count includes its share of the bonds, so a formally empty shell has one too.", "What a shell has below the lowest energy that is counted, as in the 2s bands of N, O and F, is left out, so its count can be short.", "Energies are from the valence-band top, and states are counted down to −12 eV. A shell may have gaps between its marks, so its centre is a mean and needn't be a level. Weight in a distant band can pull a mark far out, and the centre too.", "The shares of the highest filled and the lowest empty state are means over any states that are degenerate with them. Those within 0.3 eV can differ, since a flatter band nearby can outweigh that state.", "The rest of the states lies in shells that aren't named, such as most elements' outer s, or in no orbital, as between the atoms. Most metals' empty p shells aren't projected on, so their neighbours' counts and shares take in part of that weight.", "The d shell of Y is wide enough to take in part of the neighbours' states, so its weight in the filled states can be too high.", "These states are calculated without spin–orbit coupling, which would split Ta 5d.", "The remaining notes are on the crystal's structure and ground state.", "Where the moments lie on non-metals, the gap in r²SCAN can be far narrower than a hybrid functional's.", "r²SCAN can choose the wrong magnetic order, or give one to a crystal that really has none."], "caution": "The crystal's structure or ground state is in some doubt; see the notes after the results.", "values": {"filled_shells": {"Y 4d": {"electrons_per_atom": 1.2, "centre_eV": -2.24, "lower_mark_eV": -3.6, "upper_mark_eV": -0.9}, "Ta 5d": {"electrons_per_atom": 2.3, "centre_eV": -3.45, "lower_mark_eV": -3.9, "upper_mark_eV": -2.1}, "O 2p": {"electrons_per_atom": 4.9, "centre_eV": -1.71, "lower_mark_eV": -3.5, "upper_mark_eV": -0.4}}, "shares_within_0.3_eV_of_the_valence_band_top_percent": {"O 2p": 94, "Y 4d": 3, "the rest": 3}, "shares_within_0.3_eV_of_the_conduction_band_bottom_percent": {"O 2p": 92, "Y 4d": 5, "the rest": 3}, "shares_of_the_highest_filled_state_percent": {"O 2p": 95, "Y 4d": 2, "the rest": 2}, "shares_of_the_lowest_empty_state_percent": {"O 2p": 90, "Y 4d": 6, "the rest": 3}}, "structure": {"cell": {"a": 9.79, "c": 9.299}, "sites": [["Y", "18f", 0.0513, 0.2607, 0.6499], ["Ta", "3a", 0, 0, 0], ["O", "18f", 0.04, 0.2255, 0.3996], ["O", "18f", 0.0403, 0.1919, 0.8891]], "relaxed_in": "r²SCAN", "starting_structure": "a calculated one from the Alexandria database"}, "ground_state": {"method": "r²SCAN", "program": "our DFT code", "energy_above_hull_meV_per_atom": 20, "magnetic_order": "antiferromagnetic"}, "notes_on_the_results": {"notes": ["The remaining notes are on the crystal's structure and ground state.", "In its magnetic order, a distortion strains the crystal by up to 2.1% and shifts atoms by up to 0.08 Å, which is averaged out in the structure that is given."]}, "run_times": {"this_property": ["Our DFT code, r²SCAN single point with density of states (38 atoms, 75 k-points, 405-point k-mesh for the density of states, spin-polarised): 3.7 min on 16 vCPUs (AMD EPYC)."]}}